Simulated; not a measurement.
{"formula": "Sr4Ir0.75Pd0.25O6", "space_group": "R-3c", "property": "random alloy", "of": {"alloy": "Sr4Ir1-xPdxO6", "x": 0.25}, "method": {"name": "r²SCAN on a special quasirandom cell of 88 atoms, at 0 K and without the entropy of mixing; the gap is HSE06's without spin–orbit coupling, from that cell's highest filled level to its lowest empty one", "program": "The DFT code, and icet 4.0 for the arrangement", "known_error": "In our one test on a magnet of a 4d or 5d metal HSE06's gap was about 2 eV wider than the measured one, and in 44 magnetic insulators of 3d metals it missed by 0.7 eV on average."}, "notes": ["The gap is that of one small arrangement, whose outermost levels may lie on a few atoms, so it can differ in a larger cell.", "In our tests two codes' mixing energies differed by up to 1.3 meV per atom, which here would be 0.08 eV in the interaction parameter.", "Without a U, r²SCAN's gap in a compound with moments on an open d shell can be several times too narrow, or missing.", "HSE06 can hold up the moments of an open d shell, and open a false gap in a compound that is really a metal, or make a real gap far too wide.", "r²SCAN can choose the wrong magnetic order for an end member, or give one to a crystal that really has none.", "Spin–orbit coupling is left out, though it is strong on Ir, and can change or remove the moments, and with them the order and any gap.", "The cell holds only 2 Pd atoms, so it is a rough stand-in for a random alloy.", "The distances are means over each shared site's 6 nearest atoms."], "values": {"band_gap_eV": 1.49, "mixing_energy_meV_per_atom": 0.2, "interaction_parameter_eV_per_shared_site": 0.011, "formation_energy_eV_per_atom": -2.486, "net_spin_moment_μB_per_atom": 0.07, "mean_sizes_of_spin_moments_in_atomic_spheres_μB": {"Ir": 0.47}, "density_g_per_cm3": 6.3, "volume_Å3_per_atom": 14.8, "volume_above_vegards_law_percent": 0.0, "mean_nearest_neighbour_distances_Å": {"Ir–O": 2.06, "Pd–O": 2.06}}, "structure": {"cell": {"a": 9.751, "c": 11.863}, "sites": [["Sr", "6a", 0, 0, 0.25], ["Sr", "18e", 0.3668, 0, 0.25], [{"Ir": 0.75, "Pd": 0.25}, "6b", 0, 0, 0], ["O", "36f", 0.0269, 0.1847, 0.4007]], "relaxed_in": "r²SCAN", "starting_structure": "one between the relaxed Sr4IrO6 and Sr4PdO6, both begun in the structure of Sr4IrO6, which is a measured one from the Crystallography Open Database"}, "ground_state": {"method": "r²SCAN", "program": "dft", "energy_above_hull_meV_per_atom": 5}, "notes_on_the_results": {"notes": ["Among measured and predicted phases the hull is of Sr4IrO6 (R-3c), Sr3IrO6 (P1), SrO (Fm-3m) and Sr2PdO3 (Immm), and lies 5 meV per atom below the end members in this structure, from which the mixing energy is taken.", "The cell's spins were started in the ferromagnetic order that was found for Sr4IrO6. No other start was tried, so a lower state may exist, and a real alloy's spins may be disordered. The mixing energy is taken from each end member's own lowest state, which for Sr4PdO6 has no moments.", "The structure is the supercell's average, in Sr4IrO6's symmetry, and the atoms lie up to 0.04 Å from its sites. A learned potential took the relaxation's first steps, and DFT finished it.", "The formation energy is relative to fcc Sr (ferromagnetic in r²SCAN, unlike the real metal; the moments lower that metal by about 8 meV per Sr atom), fcc Ir, fcc Pd (ferromagnetic in r²SCAN, unlike the real metal; the moments lower that metal by about 10 meV per Pd atom) and O₂ molecules."]}, "run_times": {"this_property": ["The learned potential PET-MAD, first guess at the structure, which DFT may not use, 2 runs (22 atoms): 10 to 13 s each on 4 vCPUs (Intel Xeon).", "r²SCAN single point, 3 runs (22 atoms): from 12 s (108 k-points, light settings) to 17 s (32 k-points, spin-polarised) on 4 vCPUs (AMD EPYC), summing to 41 s.", "r²SCAN single point, 25 runs (spin-polarised): from 5 s (22 atoms, 100 k-points, light settings) to 91 s (88 atoms, 32 k-points, light settings) on 16 vCPUs, summing to 12 min.", "r²SCAN relaxation, 7 runs (spin-polarised): from 15 s (22 atoms, 128 k-points, 5 steps) to 2.8 min (88 atoms, 24 k-points, 6 steps) on 16 vCPUs (AMD EPYC), summing to 7.5 min.", "r²SCAN single point with band energies, 3 runs (22 atoms, 128 k-points, spin-polarised): from 22 s (bands at 22 k-points) to 40 s (bands at 131 k-points) on 16 vCPUs (AMD EPYC), summing to 87 s.", "r²SCAN single point with band energies (22 atoms, 36 k-points, bands at 18 k-points, spin-polarised): 35 s on 4 vCPUs (Intel Xeon 6975P-C).", "r²SCAN+SOC single point with band energies, 2 runs (22 atoms, 36 k-points): 2.0 min (bands at 18 k-points) and 8.5 min (with a search for the band edges over many further k-points) on 16 vCPUs (AMD EPYC).", "r²SCAN single point, 2 runs (22 atoms): 37 s (32 k-points, spin-polarised) and 43 s (128 k-points) on 4 vCPUs (Intel Xeon).", "r²SCAN single point (88 atoms, 48 k-points, spin-polarised): 5.0 min on 16 vCPUs (Intel Xeon).", "r²SCAN relaxation (22 atoms, 32 k-points, 5 steps): 17 s on 4 vCPUs (Intel Xeon).", "r²SCAN relaxation (88 atoms, 3×3×3 k-mesh, spin-polarised, 6 steps): 13 min on 16 vCPUs (Intel Xeon).", "r²SCAN single point with band energies, 3 runs: from 10 s (22 atoms, 32 k-points, bands at 42 k-points) to 11 min (88 atoms, 48 k-points, bands at 31 k-points, spin-polarised) on 16 vCPUs (Intel Xeon), summing to 21 min.", "r²SCAN single point with band energies, 2 runs (22 atoms, 32 k-points): 13 s (bands at 4 k-points) and 15 s (bands at 6 k-points) on 4 vCPUs (Intel Xeon).", "The learned potential PET-OMat, relaxations of the shaken end members, with the choice of their supercell (88 atoms): 38 s on 4 vCPUs (AMD EPYC).", "icet and the learned potential PET-OMat, search for a special quasirandom structure, and its relaxation to start DFT from (88 atoms): 36 s on 4 vCPUs (AMD EPYC).", "HSE06 single point with band energies (88 atoms, 8 k-points, bands at 3 k-points, spin-polarised): 11 min on 32 vCPUs (Intel Xeon).", "Together these used 25 vCPU-hours.", "Of these, the runs added for a random alloy's supercell (methods run: a learned potential, r²SCAN, HSE06) used 22 vCPU-hours.", "A calculation may also rest on runs that weren't added for it.", "Its runs, timed or not, include those on its pure end members."]}}